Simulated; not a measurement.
{"formula": "K3BiAs6Se12", "space_group": "P-3", "property": "orbital make-up of the electronic states", "method": {"name": "r²SCAN+rVV10, with Löwdin's projections of the states", "program": "our DFT code", "known_error": "In our tests on 61 crystals, our DFT code and VASP agreed within 0.05 eV on a centre and 1 point on a share nine times in ten, but another choice of orbitals often changes a share by 10 to 60% of itself, and typically moves a centre by 0.1 eV, or by 0.3 for an early metal's d and 0.7 for a metal's p."}, "notes": ["Our DFT code projects the states on free atoms' orbitals, made orthogonal by Löwdin's method, and our own script averages over energy, so counts and shares are approximate.", "A shell's centre is the mean energy of the middle 80% of its filled states, over all its element's atoms, and its marks are the means around their 10% and 90% points. Its count includes its share of the bonds, so a formally empty shell has one too.", "Energies are from the valence-band top, and states are counted down to −17 eV. A shell may have gaps between its marks, so its centre is a mean and needn't be a level. Weight in a distant band can pull a mark far out, and the centre too.", "The shares of the highest filled and the lowest empty state are means over any states that are degenerate with them. Those within 0.3 eV can differ, since a flatter band nearby can outweigh that state.", "The rest of the states lies in shells that aren't named, such as most elements' outer s, or in no orbital, as between the atoms. Most metals' empty p shells aren't projected on, so their neighbours' counts and shares take in part of that weight.", "These states are calculated without spin–orbit coupling, which would split Bi 6p and Se 4p.", "The remaining notes are on the crystal's structure and ground state.", "Without spin–orbit coupling, the gap in r²SCAN+rVV10 of a compound of Pb, Bi or Po can be far wider than the real one, as it is in PbTe and Bi₂Te₃.", "With spin–orbit coupling a gap in r²SCAN+rVV10 is usually too narrow, so it needn't be nearer the real one than the gap without."], "caution": "The crystal's structure or ground state is in some doubt; see the notes after the results.", "structure": {"cell": {"a": 9.752, "c": 7.622}, "sites": [["K", "1a", 0, 0, 0], ["K", "2d", "1/3", "2/3", 0.172], ["Bi", "1b", 0, 0, 0.5], ["As", "6g", 0.156, 0.4549, 0.6313], ["Se", "6g", 0.0635, 0.7861, 0.2808], ["Se", "6g", 0.0946, 0.629, 0.8062]], "relaxed_in": "r²SCAN+rVV10", "starting_structure": "a calculated one from the Materials Project"}, "values": {"filled_shells": {"K 3p": {"electrons_per_atom": 6.0, "centre_eV": -13.51, "lower_mark_eV": -13.6, "upper_mark_eV": -13.2}, "Bi 6s": {"electrons_per_atom": 2.0, "centre_eV": -10.11, "lower_mark_eV": -13.0, "upper_mark_eV": -3.5}, "Bi 6p": {"electrons_per_atom": 2.3, "centre_eV": null, "lower_mark_eV": null, "upper_mark_eV": -1.8}, "As 4s": {"electrons_per_atom": 1.8, "centre_eV": -10.43, "lower_mark_eV": -14.7, "upper_mark_eV": -3.4}, "As 4p": {"electrons_per_atom": 2.9, "centre_eV": null, "lower_mark_eV": null, "upper_mark_eV": -1.4}, "Se 4p": {"electrons_per_atom": 4.4, "centre_eV": -2.27, "lower_mark_eV": -5.6, "upper_mark_eV": -0.6}}, "shares_within_0.3_eV_of_the_valence_band_top_percent": {"Se 4p": 81, "As 4p": 7, "As 4s": 5, "Bi 6s": 4, "the rest": 3}, "shares_within_0.3_eV_of_the_conduction_band_bottom_percent": {"Se 4p": 42, "As 4p": 30, "As 4s": 8, "Bi 6p": 8, "the rest": 13}, "shares_of_the_highest_filled_state_percent": {"Se 4p": 78, "As 4p": 8, "As 4s": 7, "Bi 6s": 3, "the rest": 4}, "shares_of_the_lowest_empty_state_percent": {"Se 4p": 32, "As 4p": 18, "Bi 6p": 18, "As 4s": 9, "the rest": 24}}, "ground_state": {"method": "r²SCAN+rVV10", "program": "our DFT code", "energy_above_hull_meV_per_atom": 0, "magnetic_order": "none"}, "notes_on_the_results": {"notes": ["Part of Bi 6p lies far down, among the s bands, which pull its lower mark down to −10.1 eV, and can pull its centre too, which comes out at −3.59 eV, so neither is given as a value.", "Part of As 4p lies far down, among the s bands, which pull its lower mark down to −10.9 eV, and can pull its centre too, which comes out at −4.02 eV, so neither is given as a value.", "The highest energy at which K 3p holds most of the states is −13.28 eV, and the next band begins 0.10 eV above that.", "The remaining notes are on the crystal's structure and ground state.", "The ground state's band edges weren't searched for again with spin–orbit coupling, so its gap with that may be too wide."]}, "run_times": {"this_property": ["Our DFT code, r²SCAN+rVV10 single point with density of states (22 atoms, 36 k-points, 392-point k-mesh for the density of states): 77 s on 16 vCPUs (AMD EPYC)."]}}